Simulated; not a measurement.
{"formula": "Sc2TiPtN", "space_group": "P4/mmm", "property": "orbital make-up of the electronic states", "method": {"name": "r²SCAN, with Löwdin's projections of the states", "program": "our DFT code", "known_error": "In our tests on 61 crystals, our DFT code and VASP agreed within 0.05 eV on a centre and 1 point on a share nine times in ten, but another choice of orbitals often changes a share by 10 to 60% of itself, and typically moves a centre by 0.1 eV, or by 0.3 for an early metal's d and 0.7 for a metal's p."}, "notes": ["Our DFT code projects the states on free atoms' orbitals, made orthogonal by Löwdin's method, and our own script averages over energy, so counts and shares are approximate.", "A shell's centre is the mean energy of the middle 80% of its filled states, over all its element's atoms, and its marks are the means around their 10% and 90% points. Its count includes its share of the bonds, so a formally empty shell has one too.", "What a shell has below the lowest energy that is counted, as in the 2s bands of N, O and F, is left out, so its count can be short.", "Energies are from the Fermi level, and states are counted down to −12 eV. A shell may have gaps between its marks, so its centre is a mean and needn't be a level. Weight in a distant band can pull a mark far out, and the centre too.", "Densities of states are of both spins, and are converged to about 5%, except beside narrow peaks and in dips. Those at the Fermi level are averaged over about 0.1 eV, so beside a steep edge they take in its tail.", "The rest of the states lies in shells that aren't named, such as most elements' outer s, or in no orbital, as between the atoms. Most metals' empty p shells aren't projected on, so their neighbours' counts and shares take in part of that weight.", "The d shell of Sc is wide enough to take in part of the neighbours' states, so its weight in the filled states and at the Fermi level can be too high.", "These states are calculated without spin–orbit coupling, which would split Pt 5d."], "caution": "The crystal's structure or ground state is in some doubt; see the notes after the results.", "values": {"filled_shells": {"Sc 3d": {"electrons_per_atom": 1.8, "centre_eV": -2.38, "lower_mark_eV": -5.2, "upper_mark_eV": -0.3}, "Ti 3d": {"electrons_per_atom": 2.6, "centre_eV": -2.1, "lower_mark_eV": -5.3, "upper_mark_eV": -0.3}, "Pt 5d": {"electrons_per_atom": 9.0, "centre_eV": -3.25, "lower_mark_eV": -3.9, "upper_mark_eV": -2.5}, "N 2p": {"electrons_per_atom": 4.2, "centre_eV": -4.77, "lower_mark_eV": -6.0, "upper_mark_eV": -3.2}}, "states_at_the_fermi_level_per_eV_per_atom": 0.52, "mean_states_per_eV_per_atom_in_ranges_from_the_fermi_level": {"−1.5 to 0 eV": 0.6, "−0.3 to 0 eV": 0.63, "0 to 0.3 eV": 0.64, "0 to 1.5 eV": 0.7}, "shares_at_the_fermi_level_percent": {"Ti 3d": 33, "Sc 3d": 33, "Pt 5d": 9, "N 2p": 2, "the rest": 23}, "states_at_the_fermi_level_per_eV_per_atom_of_its_element": {"Sc 3d": 0.44, "Ti 3d": 0.88, "Pt 5d": 0.23, "N 2p": 0.042}}, "structure": {"cell": {"a": 4.389, "c": 4.012}, "sites": [["Sc", "2e", 0, 0.5, 0.5], ["Ti", "1a", 0, 0, 0], ["Pt", "1c", 0.5, 0.5, 0], ["N", "1b", 0, 0, 0.5]], "relaxed_in": "r²SCAN", "starting_structure": "a calculated one from the Alexandria database"}, "ground_state": {"method": "r²SCAN", "program": "our DFT code", "energy_above_hull_meV_per_atom": 105, "magnetic_order": "antiferromagnetic"}, "notes_on_the_results": {"notes": ["Within 1.5 eV of the Fermi level the density of states, per eV and atom and averaged over about 0.1 eV, is highest (1.01) at +0.45 eV. Within 1.5 eV of the Fermi level it is lowest (0.34) at the lower end of that range.", "The remaining notes are on the crystal's structure and ground state.", "Only some starts reach its moments, and DFT often gives such a metal moments that the real one lacks, so this one's may not be real."]}, "run_times": {"this_property": ["Our DFT code, r²SCAN single point with density of states (10 atoms, 288 k-points, 1,920-point k-mesh for the density of states, spin-polarised): 49 s on 16 vCPUs (Intel Xeon)."]}}